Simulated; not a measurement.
{"formula": "K2CaP2O7", "space_group": "P2_1/c", "property": "relaxed structure and formation energy", "method": {"name": "r²SCAN", "program": "dft", "known_error": "On oxides and halides in our tests, it missed measured formation enthalpies by 0.07 eV per atom and volumes by 1% on average. Its competing phases and elements may have used any of our builds. Put on one zero, their energies agreed within 0.13 meV per atom in nine of ten, but about one magnetic run in fifty ended in another state."}, "notes": ["A learned potential took the relaxation's first steps, and DFT finished it. No distortion of lower symmetry was looked for, except any that an order of spins or orbitals brings, so the crystal may be unstable against one.", "The hull is built from a list of measured and predicted phases of these elements, in the same method. Most of those were relaxed by a learned potential and then loosely by DFT, which in a few left the potential's cell as it was.", "A label such as K1 counts that element's sites, in the structure's order.", "The formation energy is relative to bcc K, fcc Ca, black P (measured enthalpies usually start from red P or else from white P, which lies higher) and O₂ molecules.", "Our list of phases has no other structure of this formula, so none was compared.", "The gap in r²SCAN is typically 20 to 30% too narrow, by our tests."], "values": {"formation_energy_eV_per_atom": -2.741, "energy_above_hull_meV_per_atom": 0, "cohesive_energy_eV_per_atom": 5.28, "band_gap_eV": 5.72, "gap_is_direct": true, "least_direct_gap_eV": 5.72, "density_g_per_cm3": 2.77, "volume_Å3_per_atom": 14.62, "magnetic_order": "none", "dimensions_of_bonding": 3, "is_polar": false, "nearest_neighbours_Å": {"P–O": 1.51, "Ca–O": 2.3, "K–O": 2.77}, "neighbours": {"K1": "9 O at 2.77 to 3.11 Å [1 more O at 3.52 Å]", "K2": "11 O (9 at 2.77 to 3.08 and 2 at 3.47 to 3.53 Å) [3 more O at 4.04 to 4.13 Å]", "Ca": "6 O at 2.30 to 2.38 Å [CaO₆ octahedron, angles 84 to 98°]", "P1 and P2": "4 O at 1.51 to 1.65 Å", "O1, O3, O4 and O7": "1 P at 1.52 Å, 1 Ca at 2.33 to 2.38 Å and 3 K at 2.77 to 3.06 Å", "O2": "2 P at 1.64 and 1.65 Å (126° apart) and 2 K at 2.91 and 3.07 Å", "O5": "1 P at 1.52 Å, 1 Ca at 2.30 Å and 2 K at 2.77 and 3.11 Å", "O6": "1 P at 1.51 Å, 1 Ca at 2.30 Å and 3 K (1 at 2.89, 1 at 3.08 and 1 at 3.47 Å)"}, "shortest_distances_of_other_pairs_Å": {"K–P": 3.19, "K–Ca": 3.62, "K–K": 3.72}, "lowest_mixture_of_other_formulas": [{"formula": "K5P3O10", "space_group": "C2/c", "share_of_atoms": 0.45, "formation_energy_eV_per_atom": -2.455, "structure_is_by_analogy": true}, {"formula": "KCa10(PO4)7", "space_group": "R3c", "share_of_atoms": 0.383, "formation_energy_eV_per_atom": -3.115}, {"formula": "KPO3", "space_group": "P2_1/c", "share_of_atoms": 0.167, "formation_energy_eV_per_atom": -2.45, "structure_is_from": "the Materials Project"}], "energy_above_that_mixture_meV_per_atom": -34}, "measured": ["Measured at an unlisted temperature: a = 9.818 Å, b = 5.676 Å, c = 14.241 Å and β = 117.71° (Sandström et al., Acta Crystallographica E, 2003; COD 2202940). The relaxed volume is 0.1% smaller. In the measured cell, the relaxed fractional coordinates put every atom within 0.08 Å of its measured place.", "Measured: volume 14.64 Å³/atom (293 K, diffraction)."], "structure": {"cell": {"a": 9.807, "b": 5.681, "c": 14.211, "beta": 117.59}, "sites": [["K", "4e", 0.0092, 0.2358, 0.1353], ["K", "4e", 0.4656, 0.2308, 0.3208], ["Ca", "4e", 0.2685, 0.2379, 0.5194], ["P", "4e", 0.1714, 0.7445, 0.142], ["P", "4e", 0.322, 0.7196, 0.3744], ["O", "4e", -0.0008, 0.7379, 0.0691], ["O", "4e", 0.1806, 0.7051, 0.7583], ["O", "4e", 0.2503, 0.5454, 0.6222], ["O", "4e", 0.2506, 0.5109, 0.1483], ["O", "4e", 0.284, 0.0309, 0.8917], ["O", "4e", 0.3055, 0.6049, 0.9486], ["O", "4e", 0.4695, 0.7406, 0.3651]], "relaxed_in": "r²SCAN", "before_relaxation": {"source": "a measured one from the Crystallography Open Database", "space_group": "P2_1/c", "cell": {"a": 9.818, "b": 5.676, "c": 14.241, "beta": 117.71}, "sites": [["K", "4e", 0.0137, 0.2377, 0.1414], ["K", "4e", 0.4653, 0.23, 0.3217], ["Ca", "4e", 0.2668, 0.2385, 0.5185], ["P", "4e", 0.1719, 0.7448, 0.1416], ["P", "4e", 0.3213, 0.7201, 0.374], ["O", "4e", 0.0002, 0.7358, 0.0704], ["O", "4e", 0.1833, 0.7036, 0.7578], ["O", "4e", 0.2488, 0.545, 0.6211], ["O", "4e", 0.2522, 0.5125, 0.148], ["O", "4e", 0.2803, 0.0286, 0.8902], ["O", "4e", 0.3041, 0.6035, 0.9467], ["O", "4e", 0.47, 0.7368, 0.367]]}}, "notes_on_the_results": {"notes": ["Through its 6 O, Ca shares corners with 6 P. Through its 4 O, each P shares corners with 3 Ca and 1 P (P–O–P 126°). That count leaves out K.", "The relaxed crystal is itself among the listed phases, one from the Materials Project, and the Materials Project or the COD lists a sample in its space group.", "No moments survive from a start with parallel spins.", "The band gap is direct, at Γ."]}, "run_times": {"relaxation_and_ground_state": ["The learned potential PET-MAD, first guess at the structure, which DFT may not use (48 atoms): 28 s on 4 vCPUs (AMD EPYC).", "r²SCAN single point, 2 runs (48 atoms): 16 s (18 k-points, spin-polarised) and 20 s (60 k-points) on 16 vCPUs (AMD EPYC).", "r²SCAN relaxation (48 atoms, 18 k-points, 5 steps): 10 s on 16 vCPUs (AMD EPYC).", "r²SCAN single point with band energies, 2 runs (48 atoms, 18 k-points): 14 s (bands at 5 k-points) and 28 s (bands at 42 k-points) on 16 vCPUs (AMD EPYC).", "Together these used 25 vCPU-minutes."]}}